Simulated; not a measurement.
{"series": "Core levels after adsorption of CO on the metals, nitrides and oxides that meet in selective deposition", "what_changes": "the surface", "about": "These values are gathered from the members' own records, and the series may have further members that aren't given here. A pair of members is compared in the methods that have both. The methods disagree on it if two put it in opposite orders, each by more than any stated margin, and it's otherwise too close to tell if one is within that margin. Signs are counted likewise. A percentage is null where the mean size is within the margin. Agreement between methods doesn't show that they're right.", "quantities": [{"quantity": "C 1s binding energy from the Fermi level, in eV", "methods_and_checks": ["Plane-wave PAW DFT in VASP 6.6.1, as the difference of total energies with and without a core hole, corrected on a surface for the hole's periodic images. Each functional takes the same structure, which r²SCAN+rVV10 in our DFT code relaxed, mostly from a learned potential's proposal. Each element's binding energies are tied to one measured line, so the functionals' agreement on their size shows little, and it's their changes between members that test them. The runs have a frozen core, and on our test molecules r²SCAN's 2p shifts of Al, Si, P and S were on average 6 to 7% larger than all-electron PySCF's, by up to 0.6 eV, and some metals' were off by as large a share or more. A small shift whose initial- and final-state parts nearly cancel can be off by a larger one. A member with unlike atoms of an element gives the sort that its note names. Unless the quantity names an element, that atom can be of another element from one member to the next, as the one that binds comes first. Outside metals each face has its own zero, its vacuum level, so a change of binding energy between faces includes that of their potentials, and spectra wouldn't show it as it stands. Members can differ in their site and coverage, and their own records have the known errors."], "members": [{"member": "bare Co(0001)", "note": "1s of C in CO, bonded to O, and to 3 Co of the surface", "r²SCAN": 285.22, "RPBE": 285.13, "PBEsol": 285.32}, {"member": "bare Ru(0001)", "note": "1s of C in CO, bonded to O, and to Ru of the surface", "r²SCAN": 285.58, "RPBE": 285.44, "PBEsol": 285.64}, {"member": "Ru(0001), with a quarter layer of O in hcp hollows (2×2)", "note": "1s of C in CO, bonded to O, and to Ru of the surface", "r²SCAN": 285.58, "RPBE": 285.44, "PBEsol": 285.64}, {"member": "bare Mo(110)", "note": "1s of C in CO, bonded to O, and to 3 Mo of the surface", "r²SCAN": 284.57, "RPBE": 284.59, "PBEsol": 284.81}, {"member": "Mo(110), with half a layer of O in threefold hollows (2×1)", "note": "1s of C in CO, bonded to O, and to 2 Mo of the surface", "r²SCAN": 285.23, "RPBE": 285.13, "PBEsol": 285.34}, {"member": "bare W(110)", "note": "1s of C in CO, bonded to O, and to 4 W of the surface; its sort is unchecked against measurements", "r²SCAN": 284.69, "RPBE": 284.69, "PBEsol": 284.91}, {"member": "bare TiN(100)", "note": "1s of C in CO, bonded to O, and to Ti of the surface; its sort is unchecked against measurements", "r²SCAN": 285.68, "RPBE": 285.51, "PBEsol": 285.77}], "agreement": {"margin": 0.1, "all methods": {"on_each_member's_sign": {"agree": 7, "disagree": 0}, "on_each_pair's_order": {"agree": 16, "disagree": 0, "too_close_to_tell": 5}}, "RPBE against r²SCAN": {"on_each_member's_sign": {"agree": 7, "disagree": 0}, "on_each_pair's_order": {"agree": 16, "disagree": 0, "too_close_to_tell": 5}, "mean_difference": -0.0886, "mean_absolute_difference_as_percent_of_the_mean_size": 0.0, "mean_absolute_difference_in_changes_between_members_as_percent_of_their_mean_size": 16.5}, "PBEsol against r²SCAN": {"on_each_member's_sign": {"agree": 7, "disagree": 0}, "on_each_pair's_order": {"agree": 16, "disagree": 0, "too_close_to_tell": 5}, "mean_difference": 0.126, "mean_absolute_difference_as_percent_of_the_mean_size": 0.0, "mean_absolute_difference_in_changes_between_members_as_percent_of_their_mean_size": 16.1}}}, {"quantity": "shift from free CO's C bonded to O, in eV", "methods_and_checks": ["Plane-wave PAW DFT in VASP 6.6.1, as the difference of total energies with and without a core hole, corrected on a surface for the hole's periodic images. Each functional takes the same structure, which r²SCAN+rVV10 in our DFT code relaxed, mostly from a learned potential's proposal. Each element's binding energies are tied to one measured line, so the functionals' agreement on their size shows little, and it's their changes between members that test them. The runs have a frozen core, and on our test molecules r²SCAN's 2p shifts of Al, Si, P and S were on average 6 to 7% larger than all-electron PySCF's, by up to 0.6 eV, and some metals' were off by as large a share or more. A small shift whose initial- and final-state parts nearly cancel can be off by a larger one. A member with unlike atoms of an element gives the sort that its note names. Unless the quantity names an element, that atom can be of another element from one member to the next, as the one that binds comes first. Outside metals each face has its own zero, its vacuum level, so a change of binding energy between faces includes that of their potentials, and spectra wouldn't show it as it stands. Members can differ in their site and coverage, and their own records have the known errors."], "members": [{"member": "bare Co(0001)", "note": "1s of C in CO, bonded to O, and to 3 Co of the surface; counted from free CO's C bonded to O", "r²SCAN": -6.11, "RPBE": -6.21, "PBEsol": -5.97}, {"member": "bare Ru(0001)", "note": "1s of C in CO, bonded to O, and to Ru of the surface; counted from free CO's C bonded to O", "r²SCAN": -5.71, "RPBE": -5.81, "PBEsol": -5.58}, {"member": "Ru(0001), with a quarter layer of O in hcp hollows (2×2)", "note": "1s of C in CO, bonded to O, and to Ru of the surface; counted from free CO's C bonded to O", "r²SCAN": -5.55, "RPBE": -5.66, "PBEsol": -5.45}, {"member": "bare Mo(110)", "note": "1s of C in CO, bonded to O, and to 3 Mo of the surface; counted from free CO's C bonded to O", "r²SCAN": -7.14, "RPBE": -7.08, "PBEsol": -6.84}, {"member": "Mo(110), with half a layer of O in threefold hollows (2×1)", "note": "1s of C in CO, bonded to O, and to 2 Mo of the surface; counted from free CO's C bonded to O", "r²SCAN": -6.02, "RPBE": -6.09, "PBEsol": -5.89}, {"member": "bare W(110)", "note": "1s of C in CO, bonded to O, and to 4 W of the surface; counted from free CO's C bonded to O; its sort is unchecked against measurements", "r²SCAN": -6.74, "RPBE": -6.74, "PBEsol": -6.57}, {"member": "bare TiN(100)", "note": "1s of C in CO, bonded to O, and to Ti of the surface; counted from free CO's C bonded to O; its sort is unchecked against measurements", "r²SCAN": -7.95, "RPBE": -7.98, "PBEsol": -7.72}, {"member": "hydroxylated monoclinic HfO₂(-111), with 2.3 terminal OH and 2.3 bridging OH per nm²", "note": "1s of C in CO, bonded to O, and to Hf of the surface; counted from free CO's C bonded to O; its own record has a doubt; its sort is unchecked against measurements. Its energy was slow to settle, probably as electrons drifted into a level that the hole pulls down, so every functional's value may include some or all of that transfer.", "r²SCAN": -2.81, "HSE06": -2.2, "PBEsol": -3.01}], "agreement": {"margin": 0.1, "all methods": {"on_each_member's_sign": {"agree": 8, "disagree": 0}, "on_each_pair's_order": {"agree": 27, "disagree": 0, "too_close_to_tell": 1}}, "PBEsol against r²SCAN": {"on_each_member's_sign": {"agree": 8, "disagree": 0}, "on_each_pair's_order": {"agree": 27, "disagree": 0, "too_close_to_tell": 1}, "mean_difference": 0.125, "mean_absolute_difference_as_percent_of_the_mean_size": 2.9, "mean_absolute_difference_in_changes_between_members_as_percent_of_their_mean_size": 9.1}, "RPBE against r²SCAN": {"on_each_member's_sign": {"agree": 7, "disagree": 0}, "on_each_pair's_order": {"agree": 20, "disagree": 0, "too_close_to_tell": 1}, "mean_difference": -0.05, "mean_absolute_difference_as_percent_of_the_mean_size": 1.0, "mean_absolute_difference_in_changes_between_members_as_percent_of_their_mean_size": 7.2}}}, {"quantity": "O 1s binding energy from the Fermi level, in eV", "methods_and_checks": ["Plane-wave PAW DFT in VASP 6.6.1, as the difference of total energies with and without a core hole, corrected on a surface for the hole's periodic images. Each functional takes the same structure, which r²SCAN+rVV10 in our DFT code relaxed, mostly from a learned potential's proposal. Each element's binding energies are tied to one measured line, so the functionals' agreement on their size shows little, and it's their changes between members that test them. The runs have a frozen core, and on our test molecules r²SCAN's 2p shifts of Al, Si, P and S were on average 6 to 7% larger than all-electron PySCF's, by up to 0.6 eV, and some metals' were off by as large a share or more. A small shift whose initial- and final-state parts nearly cancel can be off by a larger one. A member with unlike atoms of an element gives the sort that its note names. Unless the quantity names an element, that atom can be of another element from one member to the next, as the one that binds comes first. Outside metals each face has its own zero, its vacuum level, so a change of binding energy between faces includes that of their potentials, and spectra wouldn't show it as it stands. Members can differ in their site and coverage, and their own records have the known errors."], "members": [{"member": "bare Co(0001)", "note": "1s of O in CO, bonded to C", "r²SCAN": 530.74, "RPBE": 530.69, "PBEsol": 530.76}, {"member": "bare Ru(0001)", "note": "1s of O in CO, bonded to C", "r²SCAN": 531.71, "RPBE": 531.69, "PBEsol": 531.75}, {"member": "Ru(0001), with a quarter layer of O in hcp hollows (2×2)", "note": "1s of O in CO, bonded to C", "r²SCAN": 531.83, "RPBE": 531.81, "PBEsol": 531.87}, {"member": "bare Mo(110)", "note": "1s of O in CO, bonded to C, and to 2 Mo of the surface", "r²SCAN": 531.64, "RPBE": 531.65, "PBEsol": 531.82}, {"member": "Mo(110), with half a layer of O in threefold hollows (2×1)", "note": "1s of O in CO, bonded to C", "r²SCAN": 531.36, "RPBE": 531.34, "PBEsol": 531.42}, {"member": "bare W(110)", "note": "1s of O in CO, bonded to C, and to W of the surface; its sort is unchecked against measurements", "r²SCAN": 530.97, "RPBE": 531.01, "PBEsol": 531.15}, {"member": "bare TiN(100)", "note": "1s of O in CO, bonded to C; its sort is unchecked against measurements", "r²SCAN": 533.08, "RPBE": 532.98, "PBEsol": 533.07}], "agreement": {"margin": 0.1, "all methods": {"on_each_member's_sign": {"agree": 7, "disagree": 0}, "on_each_pair's_order": {"agree": 19, "disagree": 0, "too_close_to_tell": 2}}, "RPBE against r²SCAN": {"on_each_member's_sign": {"agree": 7, "disagree": 0}, "on_each_pair's_order": {"agree": 20, "disagree": 0, "too_close_to_tell": 1}, "mean_difference": -0.0229, "mean_absolute_difference_as_percent_of_the_mean_size": 0.0, "mean_absolute_difference_in_changes_between_members_as_percent_of_their_mean_size": 5.9}, "PBEsol against r²SCAN": {"on_each_member's_sign": {"agree": 7, "disagree": 0}, "on_each_pair's_order": {"agree": 19, "disagree": 0, "too_close_to_tell": 2}, "mean_difference": 0.0729, "mean_absolute_difference_as_percent_of_the_mean_size": 0.0, "mean_absolute_difference_in_changes_between_members_as_percent_of_their_mean_size": 10.0}}}, {"quantity": "shift from free CO's O bonded to C, in eV", "methods_and_checks": ["Plane-wave PAW DFT in VASP 6.6.1, as the difference of total energies with and without a core hole, corrected on a surface for the hole's periodic images. Each functional takes the same structure, which r²SCAN+rVV10 in our DFT code relaxed, mostly from a learned potential's proposal. Each element's binding energies are tied to one measured line, so the functionals' agreement on their size shows little, and it's their changes between members that test them. The runs have a frozen core, and on our test molecules r²SCAN's 2p shifts of Al, Si, P and S were on average 6 to 7% larger than all-electron PySCF's, by up to 0.6 eV, and some metals' were off by as large a share or more. A small shift whose initial- and final-state parts nearly cancel can be off by a larger one. A member with unlike atoms of an element gives the sort that its note names. Unless the quantity names an element, that atom can be of another element from one member to the next, as the one that binds comes first. Outside metals each face has its own zero, its vacuum level, so a change of binding energy between faces includes that of their potentials, and spectra wouldn't show it as it stands. Members can differ in their site and coverage, and their own records have the known errors."], "members": [{"member": "bare Co(0001)", "note": "1s of O in CO, bonded to C; counted from free CO's O bonded to C", "r²SCAN": -6.9, "RPBE": -7.08, "PBEsol": -6.88}, {"member": "bare Ru(0001)", "note": "1s of O in CO, bonded to C; counted from free CO's O bonded to C", "r²SCAN": -5.89, "RPBE": -5.99, "PBEsol": -5.82}, {"member": "Ru(0001), with a quarter layer of O in hcp hollows (2×2)", "note": "1s of O in CO, bonded to C; counted from free CO's O bonded to C", "r²SCAN": -5.61, "RPBE": -5.72, "PBEsol": -5.57}, {"member": "bare Mo(110)", "note": "1s of O in CO, bonded to C, and to 2 Mo of the surface; counted from free CO's O bonded to C", "r²SCAN": -6.37, "RPBE": -6.45, "PBEsol": -6.18}, {"member": "Mo(110), with half a layer of O in threefold hollows (2×1)", "note": "1s of O in CO, bonded to C; counted from free CO's O bonded to C", "r²SCAN": -6.2, "RPBE": -6.31, "PBEsol": -6.16}, {"member": "bare W(110)", "note": "1s of O in CO, bonded to C, and to W of the surface; counted from free CO's O bonded to C; its sort is unchecked against measurements", "r²SCAN": -6.77, "RPBE": -6.86, "PBEsol": -6.67}, {"member": "bare TiN(100)", "note": "1s of O in CO, bonded to C; counted from free CO's O bonded to C; its sort is unchecked against measurements", "r²SCAN": -6.86, "RPBE": -6.94, "PBEsol": -6.77}, {"member": "hydroxylated monoclinic HfO₂(-111), with 2.3 terminal OH and 2.3 bridging OH per nm²", "note": "1s of O in CO, bonded to C; counted from free CO's O bonded to C; its own record has a doubt; its sort is unchecked against measurements. Its energy was slow to settle, probably as electrons drifted into a level that the hole pulls down, so every functional's value may include some or all of that transfer.", "r²SCAN": -2.19, "HSE06": -1.82, "PBEsol": -2.42}], "agreement": {"margin": 0.1, "all methods": {"on_each_member's_sign": {"agree": 8, "disagree": 0}, "on_each_pair's_order": {"agree": 25, "disagree": 0, "too_close_to_tell": 3}}, "PBEsol against r²SCAN": {"on_each_member's_sign": {"agree": 8, "disagree": 0}, "on_each_pair's_order": {"agree": 25, "disagree": 0, "too_close_to_tell": 3}, "mean_difference": 0.04, "mean_absolute_difference_as_percent_of_the_mean_size": 1.7, "mean_absolute_difference_in_changes_between_members_as_percent_of_their_mean_size": 8.4}, "RPBE against r²SCAN": {"on_each_member's_sign": {"agree": 7, "disagree": 0}, "on_each_pair's_order": {"agree": 19, "disagree": 0, "too_close_to_tell": 2}, "mean_difference": -0.107, "mean_absolute_difference_as_percent_of_the_mean_size": 1.7, "mean_absolute_difference_in_changes_between_members_as_percent_of_their_mean_size": 6.0}}}, {"quantity": "shift from the substrate's own line, of a surface atom that the species has changed, in eV", "methods_and_checks": ["Plane-wave PAW DFT in VASP 6.6.1, as the difference of total energies with and without a core hole, corrected on a surface for the hole's periodic images. Each functional takes the same structure, which r²SCAN+rVV10 in our DFT code relaxed, mostly from a learned potential's proposal. Each element's binding energies are tied to one measured line, so the functionals' agreement on their size shows little, and it's their changes between members that test them. The runs have a frozen core, and on our test molecules r²SCAN's 2p shifts of Al, Si, P and S were on average 6 to 7% larger than all-electron PySCF's, by up to 0.6 eV, and some metals' were off by as large a share or more. A small shift whose initial- and final-state parts nearly cancel can be off by a larger one. A member with unlike atoms of an element gives the sort that its note names. Unless the quantity names an element, that atom can be of another element from one member to the next, as the one that binds comes first. Outside metals each face has its own zero, its vacuum level, so a change of binding energy between faces includes that of their potentials, and spectra wouldn't show it as it stands. Members can differ in their site and coverage, and their own records have the known errors."], "members": [{"member": "bare Co(0001)", "note": "2p3/2 of surface Co bonded to 9 Co, and to C of the species; its own record has a doubt", "r²SCAN": -0.08, "RPBE": -0.12, "PBEsol": -0.14}, {"member": "bare Ru(0001)", "note": "3d5/2 of surface Ru bonded to 9 Ru, and to C of the species", "r²SCAN": -0.09, "RPBE": -0.1, "PBEsol": -0.12}, {"member": "Ru(0001), with a quarter layer of O in hcp hollows (2×2)", "note": "3d5/2 of surface Ru bonded to 9 Ru, and to C of the species", "r²SCAN": -0.21, "RPBE": -0.2, "PBEsol": -0.21}, {"member": "bare Mo(110)", "note": "3d5/2 of surface Mo bonded to 10 Mo, and to C of the species", "r²SCAN": -0.11, "RPBE": -0.13, "PBEsol": -0.14}, {"member": "Mo(110), with half a layer of O in threefold hollows (2×1)", "note": "3d5/2 of surface Mo bonded to O and 10 Mo, and to C of the species", "r²SCAN": 0.15, "RPBE": 0.11, "PBEsol": 0.1}, {"member": "bare W(110)", "note": "4f7/2 of surface W bonded to 10 W, and to C of the species; its sort is unchecked against measurements", "r²SCAN": -0.14, "RPBE": -0.14, "PBEsol": -0.13}, {"member": "bare TiN(100)", "note": "2p3/2 of surface Ti bonded to 5 N, and to C of the species; its sort is unchecked against measurements", "r²SCAN": -0.15, "RPBE": -0.15, "PBEsol": -0.15}, {"member": "hydroxylated monoclinic HfO₂(-111), with 2.3 terminal OH and 2.3 bridging OH per nm²", "note": "4f7/2 of surface Hf bonded to 6 O, and to C of the species; its sort is unchecked against measurements", "r²SCAN": -0.15, "HSE06": -0.15, "PBEsol": -0.15}], "agreement": {"margin": 0.1, "all methods": {"on_each_member's_sign": {"agree": 5, "disagree": 0, "too_close_to_tell": 3}, "on_each_pair's_order": {"agree": 7, "disagree": 0, "too_close_to_tell": 21}}, "PBEsol against r²SCAN": {"on_each_member's_sign": {"agree": 5, "disagree": 0, "too_close_to_tell": 3}, "on_each_pair's_order": {"agree": 7, "disagree": 0, "too_close_to_tell": 21}, "mean_difference": -0.02, "mean_absolute_difference_as_percent_of_the_mean_size": 16.7, "mean_absolute_difference_in_changes_between_members_as_percent_of_their_mean_size": 27.9}, "RPBE against r²SCAN": {"on_each_member's_sign": {"agree": 5, "disagree": 0, "too_close_to_tell": 2}, "on_each_pair's_order": {"agree": 6, "disagree": 0, "too_close_to_tell": 15}, "mean_difference": -0.0143, "mean_absolute_difference_as_percent_of_the_mean_size": 12.9, "mean_absolute_difference_in_changes_between_members_as_percent_of_their_mean_size": 19.7}}}]}